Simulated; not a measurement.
{"formula": "ZnP3", "space_group": "Pmmn", "property": "electric field gradients and quadrupole couplings", "method": {"name": "r²SCAN", "program": "dft", "known_error": "In our tests on 74 crystals, 83 quadrupole couplings of various elements lay typically 10% from the measured ones, and within 25% four times in five, though small ones can be far off."}, "notes": ["The gradients are for atoms at rest. Vzz is the tensor's principal value of largest size. A coupling is the size of eQVzz/h, for the isotope's tabulated quadrupole moment Q (Stone, IAEA, INDC(NDS)-0833, 2021). A site's number counts its element's sites in the structure's order."], "caution": "Some of these results are doubtful; see the notes after them.", "values": {"sites": {"Zn": {"Vzz_1e21_V_per_m2": -0.73, "asymmetry": 0.84, "Vzz_axis": "along a", "isotope": "67Zn", "quadrupole_coupling_size_MHz": 2.14, "highest_NQR_line_MHz": 0.582}, "P1": {"Vzz_1e21_V_per_m2": -8.07, "asymmetry": 0.89}, "P2": {"Vzz_1e21_V_per_m2": -9.56, "asymmetry": 0.52}}}, "structure": {"origin_choice": 2, "cell": {"a": 4.195, "b": 7.269, "c": 4.863}, "sites": [["Zn", "2a", 0.25, 0.25, 0.0842], ["P", "2b", 0.25, 0.75, 0.1544], ["P", "4e", 0.25, 0.0022, 0.4044]], "relaxed_in": "r²SCAN", "starting_structure": "a calculated one from the Alexandria database"}, "ground_state": {"method": "r²SCAN", "program": "dft", "energy_above_hull_meV_per_atom": 69, "magnetic_order": "none"}, "notes_on_the_results": {"notes": ["At P1 and P2, a coarser mesh of k-points may change the gradient by up to a quarter, or by 0.04 × 10²¹ V/m² where it is small.", "Where the asymmetry is near 1, Vzz's sign and axis say little."]}, "run_times": {"this_property": ["r²SCAN single point with electric field gradients, 2 runs (8 atoms): 10 s (1,320 k-points) and 15 s (2,688 k-points) on 16 vCPUs (AMD EPYC)."]}}